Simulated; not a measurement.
{"material": "amorphous Hf₆₇Si₂₆Al₇ oxynitride with 18% N", "family": "amorphous high-κ oxides", "design": {"base": "Hf", "second": "Si", "second_percent": 26, "third": "Al", "third_percent": 7, "fourth": null, "fourth_percent": 0, "nitrogen": 18}, "nominal_atomic_percent": {"Al": 2.5, "Hf": 23.91, "N": 11.58, "O": 52.74, "Si": 9.28}, "method": "The learned potential PET-MAD-S 1.6 cooled 6 melts of about 100 atoms (starting temperature 4200 to 4500 K) at 91 to 99 K/ps, with its pressure corrected to DFT's, to 45% of their starting temperature, and then to 300 K in a few ps. r²SCAN+rVV10 then relaxed each glass's atoms and volume at 0 K. Springs kept the hot anions from pairing. So fast a quench leaves more disorder than a real glass has, and the composition may really crystallise or unmix. VASP then calculated the cells in r²SCAN+rVV10 at one k-point, without spin. A cell counts as relaxed if no force is over 0.15 eV/Å. A learned potential proposes how the ions follow a strain or a field, and directions in which it slides are pinned. That can leave one cell's modulus a fifth too high. The moduli are Voigt's averages, an upper bound. Neighbours are counted within 1.32 times the cation's usual distance to its three nearest anions, and their means are over the cations. The mean bond length averages each kind of bond's median. The formation energy is from the elements' crystals and molecules, whose runs had their own cutoff and k-meshes, with no correction. The electrons' responses are plain r²SCAN's. The spectrum is of independent electrons on a finer mesh, with the empty bands raised by HSE06's shift. Tauc's line is fitted where α is 30,000 to 200,000 per cm, and no gap is given where it ends well below the cells' lowest transitions. The index is at 633 nm, from ε∞ in a finite field, with that spectrum's dispersion.", "check_against_measurements": {"summary": "Against measurements on dense films and bulk glasses of oxides and oxynitrides, this method's mean error, and its root-mean-square error in a change, were: density 1% low and 5% (45 cases); Young's modulus 18% low and 21% (29 cases); index 1% high and 3% (34 cases); dielectric constant κ 3% low and 37% (76 cases); Tauc gap 13% low and 23% (31 cases, and 1 with no value). Over amorphous materials of all sorts, they were 1% high and 2% for 50 bond lengths, and 1% high and 13% for 53 coordination numbers. No formation energy or thermal conductivity was compared.", "properties": {"density": {"bar": "met", "least_change_taken_as_resolved": "12%"}, "Young's modulus": {"bar": "missed, with an error in a change of 21% (23% among films), against a bar of 11% and 64% for predicting no change", "least_change_taken_as_resolved": "26%"}, "refractive index": {"bar": "missed, with an error in a change of 4.1% among films, against a bar of 3.5% and 19% for predicting no change", "least_change_taken_as_resolved": "7%"}, "dielectric constant κ": {"bar": "missed, with an error in a change of 37% (45% among films), against a bar of 15% and 90% for predicting no change", "least_change_taken_as_resolved": "57%"}, "Tauc gap": {"bar": "missed, with an error in a change of 23%, against a bar of 9% and 39% for predicting no change", "least_change_taken_as_resolved": "26%"}, "mean bond length": {"bar": "missed, with an error in a change of 2.7% among films, against a bar of 2% and 22% for predicting no change", "least_change_taken_as_resolved": "4%"}, "mean coordination number": {"bar": "missed, with an error in a change of 13% (15% among films), against a bar of 10% and 69% for predicting no change", "least_change_taken_as_resolved": "17%"}}}, "density_g_per_cm3": {"mean": 7.592, "standard_error": 0.085, "cells": 6}, "youngs_modulus_gpa": {"mean": 138.462, "standard_error": 4.731, "cells": 6}, "refractive_index": {"mean": 2.046, "standard_error": 0.014, "cells": 4}, "static_dielectric_constant": {"mean": 15.856, "standard_error": 0.659, "cells": 4}, "tauc_gap_ev": {"mean": 4.454, "standard_error": 0.005, "cells": 4}, "mean_coordination": {"mean": 5.493, "standard_error": 0.05, "cells": 6}, "mean_bond_length_angstrom": {"mean": 2.016, "standard_error": 0.005, "cells": 6}, "formation_energy_ev_per_atom": {"mean": -3.094, "standard_error": 0.011, "cells": 6}, "reuss_lower_bound_on_youngs_modulus_gpa": 120.554, "neighbours": {"Al": {"N": {"number": 0.867, "median_distance_angstrom": 1.854}, "O": {"number": 3.733, "median_distance_angstrom": 1.805}}, "Hf": {"N": {"number": 1.21, "median_distance_angstrom": 2.158}, "O": {"number": 4.944, "median_distance_angstrom": 2.113}}, "N": {"Al": {"number": 0.188, "median_distance_angstrom": 1.854}, "Hf": {"number": 2.507, "median_distance_angstrom": 2.158}, "Si": {"number": 0.884, "median_distance_angstrom": 1.702}}, "O": {"Al": {"number": 0.178, "median_distance_angstrom": 1.805}, "Hf": {"number": 2.244, "median_distance_angstrom": 2.113}, "Si": {"number": 0.508, "median_distance_angstrom": 1.644}}, "Si": {"N": {"number": 1.109, "median_distance_angstrom": 1.702}, "O": {"number": 2.909, "median_distance_angstrom": 1.644}}}, "spectrum": {"note": "Near and below the gap it includes the defect states that so fast a quench leaves.", "photon_energy_ev": [3.5, 4.0, 4.5, 5.0, 5.5, 6.0, 6.5, 7.0, 7.5], "epsilon_2": [0.0, 0.001, 0.043, 0.269, 1.007, 1.74, 2.424, 3.358, 3.907]}, "notes_on_the_results": {"remarks": ["HSE06's highest filled and lowest empty levels at Γ, which may be a defect's, lie 4.27, 4.48, 4.49, 4.03 eV apart in the cells. It puts the six levels on each side of the gap 0.95 eV further apart, on average, than r²SCAN does.", "Tauc's line is fitted to the cells' mean r²SCAN spectrum of independent electrons, raised by that much, where α is 30,000 to 200,000 cm⁻¹. α first reaches 10,000 cm⁻¹ at 4.75 eV and 100,000 cm⁻¹ at 5.45 eV.", "The cells' own indices are 2.029, 2.073, 2.016, 2.064, and those cells' mean density is 7.513 g/cm³."]}, "run_times": ["melt and quench on the learned potential PET-MAD-S 1.6 (with VASP's single points, to correct its pressure), 6 runs (98 to 101 atoms): 7,273 to 10,725 s each on 4 vCPUs (AMD EPYC).", "r²SCAN+rVV10 relaxation in VASP, 6 runs (98 to 101 atoms): 303 to 1,245 s each on 16 vCPUs (AMD EPYC, Intel Xeon).", "r²SCAN response to a field in VASP, 4 runs (98 to 101 atoms): 749 to 1,607 s each on 16 vCPUs (AMD EPYC, Intel Xeon).", "r²SCAN+rVV10 force constants in VASP, 4 runs (98 to 101 atoms): 537 to 787 s each on 16 vCPUs (AMD EPYC, Intel Xeon).", "r²SCAN+rVV10 elastic constants in VASP, 6 runs (98 to 101 atoms): 821 to 1,549 s each on 16 vCPUs (AMD EPYC, Intel Xeon).", "HSE06 levels in VASP, 4 runs (98 to 101 atoms): 151 to 226 s each on 16 vCPUs (AMD EPYC, Intel Xeon).", "r²SCAN optical spectrum in VASP, 4 runs (98 to 101 atoms): 495 to 1,010 s each on 16 vCPUs (AMD EPYC, Intel Xeon)."]}